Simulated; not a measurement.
{"material": "amorphous Si₄₅C₂₂H₂₂N₁₁ at 2.372 g/cm³", "nominal_atomic_percent": {"C": 22.0, "H": 22.0, "N": 11.0, "Si": 45.0}, "how_its_cells_were_made": "Learned potentials (NEPs) cooled 6 melts of about 118 atoms (starting temperature 3300 to 4000 K) at 8 to 29 K/ps, at the stated density. Of several coolings of each, the amorphous one of lowest energy was annealed by the learned potential PET-MAD. The amorphous ones were 1 from NEP89 and 5 from the NEP fitted to PBEsol. VASP, in r²SCAN+rVV10 without spin, then relaxed each glass's atoms at 0 K. Springs hindered gas molecules from forming while it was hot. The density is an input. So fast a quench leaves far more dangling bonds than a real film has, and the composition may really crystallise or unmix.", "cell": "Number 5 of 6. One cell's values scatter about the glass's.", "atoms_in_the_cell": {"C": 26, "H": 25, "N": 13, "Si": 52}, "structure": {"method": "A learned potential's quench, last relaxed in r²SCAN+rVV10 by our DFT code.", "cubic_cell_side_angstrom": 11.15, "positions_angstrom": {"C": [[4.92, 9.82, 9.64], [9.18, 5.25, 5.52], [1.11, 5.22, 4.59], [1.31, 1.63, 8.57], [8.57, 0.11, 0.11], [6.59, 9.1, 6.94], [9.72, 4.86, 8.32], [1.76, 4.69, 7.52], [2.69, 1.64, 5.74], [3.15, 0.89, 11.09], [9.62, 8.19, 7.19], [10.88, 2.64, 6.19], [3.2, 7.44, 8.74], [9.63, 2.32, 9.28], [0.61, 10.45, 6.48], [7.35, 0.49, 8.42], [3.65, 9.82, 6.68], [9.8, 1.23, 2.62], [7.75, 8.84, 9.65], [8.03, 8.19, 4.71], [4.31, 1.18, 8.34], [5.88, 0.83, 5.72], [0.89, 3.95, 10.46], [8.79, 11.12, 5.58], [8.92, 6.94, 2.55], [7.01, 0.41, 2.78]], "H": [[7.34, 6.09, 10.23], [10.66, 10.12, 1.39], [8.32, 4.04, 1.71], [4.0, 7.82, 0.19], [4.57, 5.15, 8.07], [1.69, 6.12, 0.56], [4.8, 3.24, 6.56], [0.56, 8.24, 8.59], [9.23, 8.67, 0.66], [6.13, 2.98, 9.0], [1.43, 8.07, 10.87], [3.49, 4.12, 0.48], [4.23, 6.54, 2.67], [1.57, 9.9, 0.79], [2.42, 10.41, 4.36], [0.65, 10.67, 3.05], [4.61, 2.32, 1.68], [10.23, 8.06, 9.94], [9.38, 4.5, 11.13], [7.44, 4.05, 9.8], [6.55, 6.34, 1.12], [5.37, 4.45, 2.62], [0.59, 6.4, 9.35], [5.1, 2.34, 3.66], [6.5, 4.54, 5.64]], "N": [[10.14, 10.56, 8.89], [4.55, 10.75, 1.66], [3.55, 6.65, 5.97], [0.31, 0.92, 11.14], [5.48, 9.41, 4.11], [10.08, 4.03, 3.25], [8.08, 2.75, 6.74], [5.99, 1.09, 10.91], [6.85, 9.02, 1.49], [1.39, 7.6, 6.47], [10.61, 7.92, 4.51], [1.96, 10.18, 9.28], [7.65, 2.86, 4.02]], "Si": [[8.97, 6.25, 7.17], [6.29, 7.84, 4.16], [2.13, 4.33, 3.21], [4.44, 1.8, 6.53], [10.26, 5.6, 2.32], [9.13, 6.74, 4.43], [8.91, 4.0, 9.82], [10.69, 4.21, 4.88], [2.81, 4.04, 10.3], [1.69, 11.02, 11.0], [0.4, 5.01, 8.87], [3.05, 8.02, 6.91], [8.04, 9.47, 0.25], [10.6, 0.66, 5.68], [0.26, 0.88, 3.54], [2.32, 10.87, 5.77], [8.31, 9.23, 6.17], [0.78, 6.86, 3.49], [4.75, 11.05, 11.1], [1.73, 8.34, 9.45], [7.55, 1.04, 6.62], [5.91, 10.13, 2.55], [7.82, 3.87, 5.42], [6.73, 7.23, 9.52], [8.67, 0.01, 3.57], [3.21, 5.49, 8.58], [0.61, 10.98, 8.28], [9.52, 8.88, 8.93], [3.02, 1.9, 9.47], [0.22, 2.26, 9.98], [3.73, 10.53, 8.44], [8.8, 2.97, 2.64], [2.32, 2.01, 3.78], [7.34, 1.31, 0.97], [8.92, 0.59, 9.47], [6.0, 1.53, 9.22], [1.91, 5.93, 6.05], [9.61, 3.09, 7.53], [7.11, 7.32, 2.07], [4.34, 5.22, 3.37], [6.36, 1.65, 4.01], [5.4, 10.06, 5.75], [3.66, 1.18, 1.8], [9.31, 8.74, 3.37], [10.15, 0.31, 1.02], [6.62, 9.9, 8.65], [0.01, 8.56, 6.16], [6.63, 7.06, 7.2], [1.46, 2.7, 6.96], [5.12, 6.24, 5.42], [4.57, 7.98, 9.97], [0.88, 4.94, 0.98]]}}, "density": {"method": "It's an input.", "g_per_cm3": 2.37}, "pressure": {"method": "The static pressure at that density, in r²SCAN+rVV10 by our DFT code.", "known_error": "It was within 1.5 GPa of VASP's in 19 films. It depends on the quench, and isn't a prediction of a deposited film's stress.", "gpa": -4.4}, "thermal_conductivity": {"method": "Calculated by the harmonic theory of Allen and Feldman, in r²SCAN+rVV10 without spin, by our plane-wave PAW DFT code. That relaxed the cell's atoms again at its volume, to 0.003 eV/Å, and found its force constants by perturbation theory, at 500 eV and the k-point (¼, ¼, ¼). They were interpolated to 4×4×4 wavevectors, with the long-ranged forces of the Born charges. A mode's diffusivity sums its couplings to the others by the heat flux, and we gave that sum's delta function a Gaussian's standard deviation of 1.6 meV, which is four spacings of the lower half of the modes. The modes have Bose–Einstein statistics, and the structure is frozen at every temperature. Anharmonicity, the long free paths of sound waves, any electrons' heat and a film's interfaces are left out.", "known_error": "It failed its check, and can read far too low. For 17 films of silicon nitride, silicon and carbon at room temperature, it gave a median 0.7 of the measured value, and 0.4 to 1.0 for eight in ten. It told them apart no better than one constant does. Hydrogenated silicon came out at a third of the measured value, and a bulk diamond-like carbon at under a tenth. Three carbon films read 0.8 to 1.5 at room temperature, and 0.4 to 0.9 at 100 K.", "cautions": ["Some of these results are doubtful; see the notes after them."], "at_300_k_w_per_m_k": 0.866, "along_x_y_and_z_at_300_k_w_per_m_k": [0.966, 0.781, 0.851], "by_temperature_w_per_m_k": {"100 K": 0.369, "150 K": 0.558, "200 K": 0.695, "250 K": 0.794, "300 K": 0.866, "400 K": 0.96, "500 K": 1.02, "600 K": 1.05}, "notes_on_the_results": {"cautions": ["In this cell, halving or doubling the Gaussian changes the value at 100 K by 16%."]}}, "dielectric_response": {"method": "Perturbation theory in r²SCAN+rVV10 by our DFT code, on a shifted 2×2×2 mesh, with the ions' part from the harmonic modes at Γ. One soft mode can dominate that part in a cell.", "known_error": "These weren't checked against measurements, and defect levels in a quenched cell's gap can inflate them. In 16 cells the electronic constant was a median 7% above that of a method in VASP, and the static one 11%.", "electronic_dielectric_constant": 6.27, "static_dielectric_constant": 9.5, "mean_born_charges_e": {"C": -2.47, "H": -0.53, "N": -2.78, "Si": 2.19}}, "run_times": ["r²SCAN+rVV10 relaxation, perturbation theory with a field and Allen–Feldman sums in our DFT code (116 atoms): 933 s on 16 vCPUs (AMD EPYC)."]}